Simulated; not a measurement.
{"formula": "TiV3Fe4", "space_group": "P4/mmm", "property": "orbital make-up of the electronic states", "method": {"name": "r²SCAN, with Löwdin's projections of the states", "program": "our DFT code", "known_error": "In our tests on 61 crystals, our DFT code and VASP agreed within 0.05 eV on a centre and 1 point on a share nine times in ten, but another choice of orbitals often changes a share by 10 to 60% of itself, and typically moves a centre by 0.1 eV, or by 0.3 for an early metal's d and 0.7 for a metal's p."}, "notes": ["Our DFT code projects the states on free atoms' orbitals, made orthogonal by Löwdin's method, and our own script averages over energy, so counts and shares are approximate.", "A shell's centre is the mean energy of the middle 80% of its filled states, over all its element's atoms, and its marks are the means around their 10% and 90% points. Its count includes its share of the bonds, so a formally empty shell has one too.", "Energies are from the Fermi level, and states are counted down to −12 eV, or −17 for Ti 3d and V 3d. A shell may have gaps between its marks, so its centre is a mean and needn't be a level. Weight in a distant band can pull a mark far out, and the centre too.", "Densities of states are of both spins, and are converged to about 5%, except beside narrow peaks and in dips. Those at the Fermi level are averaged over about 0.1 eV, so beside a steep edge they take in its tail.", "The rest of the states lies in shells that aren't named, such as most elements' outer s, or in no orbital, as between the atoms. Most metals' empty p shells aren't projected on, so their neighbours' counts and shares take in part of that weight.", "The remaining notes are on the crystal's structure and ground state.", "r²SCAN puts the magnetic metals Cr, Fe and Co too low in energy beside many of their compounds, so one that has been made can seem unstable, most of all where that element is among its competing phases.", "r²SCAN can give a metal moments that are too large, or that the real one lacks, and can choose the wrong order."], "structure": {"cell": {"a": 2.949, "c": 11.867}, "sites": [["Ti", "1a", 0, 0, 0], ["V", "1b", 0, 0, 0.5], ["V", "2g", 0, 0, 0.2521], ["Fe", "2h", 0.5, 0.5, 0.1334], ["Fe", "2h", 0.5, 0.5, 0.3774]], "relaxed_in": "r²SCAN", "starting_structure": "a calculated one from the Alexandria database"}, "values": {"filled_shells": {"Ti 3d": {"electrons_per_atom": 2.9, "centre_eV": -2.09, "lower_mark_eV": -4.0, "upper_mark_eV": -0.6}, "V 3d": {"electrons_per_atom": 3.9, "centre_eV": -2.4, "lower_mark_eV": -4.2, "upper_mark_eV": -0.7}, "Fe 3d": {"electrons_per_atom": 6.8, "centre_eV": -2.83, "lower_mark_eV": -4.3, "upper_mark_eV": -1.1}}, "states_at_the_fermi_level_per_eV_per_atom": 0.73, "mean_states_per_eV_per_atom_in_ranges_from_the_fermi_level": {"−1.5 to 0 eV": 0.85, "−0.3 to 0 eV": 0.67, "0 to 0.3 eV": 0.79, "0 to 1.5 eV": 1.31}, "shares_at_the_fermi_level_percent": {"Fe 3d": 40, "V 3d": 39, "Ti 3d": 9, "the rest": 13}, "states_at_the_fermi_level_per_eV_per_atom_of_its_element": {"Ti 3d": 0.5, "V 3d": 0.76, "Fe 3d": 0.59}}, "ground_state": {"method": "r²SCAN", "program": "our DFT code", "energy_above_hull_meV_per_atom": 43, "magnetic_order": "ferrimagnetic"}, "notes_on_the_results": {"notes": ["Within 1.5 eV of the Fermi level the density of states, per eV and atom and averaged over about 0.1 eV, is highest (1.87) at the upper end of that range. Within 1.5 eV of the Fermi level it is lowest (0.50) at −0.35 eV."]}, "run_times": {"this_property": ["Our DFT code, r²SCAN single point with density of states (8 atoms, 432 k-points, 2,904-point k-mesh for the density of states, spin-polarised): 33 s on 16 vCPUs (AMD EPYC)."]}}